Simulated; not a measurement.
{"formula": "NaAg2AuCl8", "space_group": "P2/m", "property": "refractive index and optical absorption", "method": {"name": "r²SCAN+rVV10 by independent particles, moved to HSE06's gap, without excitons, local fields, phonons or spin–orbit coupling", "program": "dft", "known_error": "We have no test on magnets, and in our tests on 54 other crystals with direct gaps over 1.2 eV, it missed the refractive index measured below the gap by 3% on average."}, "notes": ["The onsets share the error of HSE06's gap. We have no test on such magnets, and in our tests on 44 magnetic insulators of 3d metals HSE06 missed the measured gap by 0.7 eV on average.", "The remaining notes are on the crystal's structure and ground state.", "Without a U, the gap in r²SCAN+rVV10 of a compound with moments on an open d shell can be several times too narrow.", "r²SCAN+rVV10 can choose the wrong magnetic order, or give one to a crystal that really has none."], "caution": "Some of these results are doubtful; see the notes after them.", "values": {"refractive_index_at_long_wavelengths": 2.29, "electronic_permittivity": 5.25, "refractive_index_at_589_nm": 2.08, "refractive_index_at_589_nm_by_polarisation": {"along b": 1.7, "nearly perpendicular to the ab plane": 2.09, "at 8° from a": 2.38}, "birefringence_at_long_wavelengths": 0.687, "birefringence_at_589_nm": 0.685, "abbe_number": null, "onset_of_direct_absorption_at_1_per_μm_eV": 1.69, "onset_above_band_gap_eV": 0.07, "onset_of_direct_absorption_at_10_per_μm_eV": 1.69, "direct_absorption_at_589_nm_per_μm": 0.6, "efficiency_of_an_ideal_solar_cell_0.5_μm_thick_by_direct_absorption_percent": 22.4}, "structure": {"cell": {"a": 6.005, "b": 7.329, "c": 6.901, "beta": 91.05}, "sites": [["Na", "1a", 0, 0, 0], ["Ag", "2l", 0.5, 0.253, 0.5], ["Au", "1b", 0, 0.5, 0], ["Cl", "2m", 0.279, 0, 0.6379], ["Cl", "2n", 0.2673, 0.5, 0.6231], ["Cl", "4o", 0.2367, 0.2803, 0.1286]], "relaxed_in": "r²SCAN+rVV10", "starting_structure": "a calculated one from the Alexandria database"}, "ground_state": {"method": "r²SCAN+rVV10", "program": "dft", "energy_above_hull_meV_per_atom": 32, "magnetic_order": "antiferromagnetic"}, "notes_on_the_results": {"notes": ["Every transition is moved up by 0.99 eV, which makes the least direct gap 1.69 eV, as in HSE06. The band gap in HSE06 is 1.62 eV, and without phonons nothing is absorbed between the two.", "The transition across r²SCAN+rVV10's least direct gap is weak: its Kane energy 2|p|²/m is 0.20 eV, as a mean over polarisations. The first transition at that point whose mean Kane energy is 1 eV or more lies 2.61 eV higher. But absorption is strong just above that gap, so the transition across the least direct gap doesn't describe the edge.", "Some polarisation reaches 1 per μm at 1.69 eV, and at 2.17 eV all of them do, a spread of 0.48 eV. The first polarisation lies along b and the last at 34° from c, 90° apart. In between, the strongest absorption falls back to 0.00 per μm, at 2.00 eV.", "Up to 9 eV, the mean ε₂, smoothed by 0.1 eV, has peaks of 5.2 at 3.4 eV and 2.7 at 5.7 eV.", "Light of 589 nm lies above the direct gap, so the index there is the real part of a complex one, which we haven't tested and which can change fast with the wavelength. The mean index rises by 1.7652 from 656 to 486 nm, for an Abbe number of 0.6, which doesn't count, since the crystal absorbs at or near those wavelengths.", "Sunlight (AM1.5G) offers 24.8 mA/cm² above the band gap of 1.62 eV, of which a film 500 nm thick on a mirror, with no reflection at its front, absorbs 18.5 by direct transitions. With only the radiative loss of a perfect absorber with that gap, a film's efficiency would be 22.4%. That is as uncertain as the absorption near the edge.", "The shift exceeds the gap that it corrects, so the strength of the absorption near the edge is uncertain. Where that absorption is strong, the index is uncertain too, even at long wavelengths. In a magnet one shift for all transitions is crude, and those within an ion's own shell, which colour many such crystals, are missing. If p, d or f levels of Au form a band edge, spin–orbit coupling mixes them, which can brighten a weak or forbidden transition, though not one that parity forbids, and can shrink the spread between polarisations.", "The remaining notes are on the crystal's structure and ground state.", "The crystal's strongest bonds, judged by their lengths, formed layers before its relaxation, and now form a three-dimensional network."]}, "run_times": {"this_property": ["HSE06 single point with band energies (24 atoms, 12 k-points, bands at 6 k-points, spin-polarised): 58 s on 16 vCPUs (Intel Xeon).", "r²SCAN+rVV10 single point with independent-particle optics (24 atoms, 64 k-points, 232 bands, k·p interpolation between the k-points, spin-polarised): 1.7 min on 16 vCPUs (Intel Xeon).", "r²SCAN+rVV10 single point with independent-particle optics (24 atoms, 64 k-points, 1 k-point for the optics, 36 empty bands, spin-polarised): 45 s on 16 vCPUs (Intel Xeon).", "Together these used 55 vCPU-minutes."]}}